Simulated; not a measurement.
{"formula": "SnVO4", "space_group": "Cmmm", "property": "lattice thermal conductivity", "of": {"temperature_K": 600}, "method": {"name": "the phonons' Boltzmann equation with three-phonon, four-phonon and isotope scattering but none by spins, and wave-like tunnelling between branches, on forces from r²SCAN+U", "program": "The DFT code, phono3py 4.13 and FourPhonon 1.3, with our own scripts for the force constants", "known_error": "In our test of r²SCAN near 300 K on 44 crystals that are bonded in three dimensions, it lay typically 13% above single crystals' measured values and 50% above polycrystals', and one in ten was off by a factor of 2. None of those was a metal or a magnet, or held hydrogen."}, "notes": ["The crystal is taken as perfectly ordered, and any mixing of its elements on one kind of site, as in a solid solution, would usually lower the conductivity, and greatly if their masses differ widely.", "The conductivity is a mean over directions, for the perfect lattice as it is at 0 K, whether or not that survives to this temperature.", "The force constants were fitted to the forces in 156 randomly displaced supercells, with Born charges found by perturbation theory with PBEsol+U, on the crystal as relaxed in that, with a U of 2.4 eV on V.", "The forces are those of the ferromagnetic state that was calculated, at 0 K. Heat that the spins carry is left out, and so is their scattering of phonons. That scattering would lower the lattice's part, above all where the spins are disordered. In our test at 300 K, MnF₂, MnO and MnTe, and NiO and Fe₂O₃ with a U, came out at 0.7 to 1.4 times their measured conductivities, but Cr₂O₃ at 3.4 times.", "The strongest bonds set the cubic forces' share, which says little of a loosely held atom.", "The carriers' medians are weighted by the heat that each mode carries, and that of the free path needn't be the product of the other two. These medians follow whichever modes still carry the heat, so more scattering can raise them.", "Branches are counted from the lowest at each wavevector.", "The phonons' mesh has 2,142 wavevectors, and a listed mode's share of the heat is that of all its equivalent wavevectors together. The modes nearest Γ also stand for the longer waves that the mesh misses, so their shares, and those of the lowest frequencies, depend on the mesh.", "Tunnelling between branches is in the conductivity, and is left out of the shares of the heat and of the medians.", "The grains' walls are taken to scatter every phonon. The values by axis within one grain have the bulk crystal's tunnelling.", "The heat capacity and the diffusivity too are the vibrations' alone.", "Wavevectors q are in the reciprocal axes of the conventional cell.", "The values leave out spin–orbit coupling.", "The remaining notes are on the crystal's structure and ground state.", "r²SCAN+U can choose the wrong magnetic order, or give one to a crystal that really has none.", "A U can give moments to a compound with one d electron that really has none, as it does the metal SrVO₃, and VO₂, whose ions really pair."], "values": {"conductivity_W_per_m_K": 10, "conductivity_by_axis_W_per_m_K": {"a": 10, "b": 7.3, "c": 13}, "isotopically_pure_conductivity_W_per_m_K": 10, "conductivity_in_100_nm_grains_W_per_m_K": 7.9, "conductivity_by_axis_within_one_100_nm_grain_W_per_m_K": {"a": 8.0, "b": 5.3, "c": 10}, "frequency_below_which_heat_is_carried_in_100_nm_grains_cm-1": {"50%": 144, "90%": 353}, "percent_of_heat_by_the_lowest_three_branches_in_100_nm_grains": 61, "lattice_thermal_diffusivity_mm2_per_s": 2.9, "isochoric_heat_capacity_MJ_per_m3_K": 3.47, "heat_carriers": {"median_free_path_nm": 12, "median_speed_km_per_s": 4.0, "median_lifetime_ps": 2.8, "percent_of_heat_capacity_that_carries_half_the_heat": 2.1}, "frequency_below_which_heat_is_carried_cm-1": {"50%": 118, "90%": 315}, "percent_of_heat_by_frequency_cm-1": {"0 to 50": 15, "50 to 100": 27, "100 to 150": 20, "150 to 200": 12, "200 to 250": 9, "250 to 300": 6, "300 to 350": 3, "350 to 400": 2, "400 to 450": 1, "over 450": 5}, "percent_of_heat_by_branch": {"1": 25, "2": 22, "3": 22, "4": 9, "5": 6, "6": 3, "7 to 18": 13}, "modes_that_carry_the_most_heat": [{"branch": 1, "at": "q = (1/9, 0, 0)", "equivalent_wavevectors": 2, "frequency_cm-1": 17, "speed_km_per_s": 2.9, "lifetime_ps": 240, "percent_of_heat": 2.0}, {"branch": 3, "at": "q = (1/9, 0, 1/17)", "equivalent_wavevectors": 4, "frequency_cm-1": 76, "speed_km_per_s": 8.7, "lifetime_ps": 12, "percent_of_heat": 1.6}, {"branch": 3, "at": "q = (1/9, 1/7, 1/17)", "equivalent_wavevectors": 8, "frequency_cm-1": 87, "speed_km_per_s": 7.6, "lifetime_ps": 7.9, "percent_of_heat": 1.6}, {"branch": 3, "at": "q = (1/9, 1/7, 0)", "equivalent_wavevectors": 4, "frequency_cm-1": 68, "speed_km_per_s": 7.8, "lifetime_ps": 12, "percent_of_heat": 1.5}, {"branch": 1, "at": "q = (0, 1/7, 0)", "equivalent_wavevectors": 2, "frequency_cm-1": 21, "speed_km_per_s": 2.8, "lifetime_ps": 130, "percent_of_heat": 1.4}, {"branch": 1, "at": "q = (1/9, 0, 1/17)", "equivalent_wavevectors": 4, "frequency_cm-1": 31, "speed_km_per_s": 3.8, "lifetime_ps": 54, "percent_of_heat": 1.4}, {"branch": 2, "at": "q = (0, 0, 1/17)", "equivalent_wavevectors": 2, "frequency_cm-1": 31, "speed_km_per_s": 4.8, "lifetime_ps": 52, "percent_of_heat": 1.3}, {"branch": 1, "at": "q = (0, 0, 1/17)", "equivalent_wavevectors": 2, "frequency_cm-1": 26, "speed_km_per_s": 4.1, "lifetime_ps": 70, "percent_of_heat": 1.3}], "heat_capacity_weighted_anharmonic_linewidth_percent_of_frequency": 3.9, "cubic_forces_at_classical_thermal_displacements_percent_of_harmonic": 19, "four_phonon_percent_of_heat_carrying_phonons_scattering": 10, "tunnelling_percent_of_conductivity": 7}, "structure": {"cell": {"a": 6.476, "b": 6.521, "c": 3.107}, "sites": [["Sn", "2a", 0, 0, 0], ["V", "2c", 0.5, 0, 0.5], ["O", "4h", 0.208, 0, 0.5], ["O", "4i", 0, 0.3138, 0]], "relaxed_in": "r²SCAN+U (U = 1 eV on V)", "starting_structure": "a calculated one from the Materials Project"}, "ground_state": {"method": "r²SCAN+U", "program": "dft", "energy_above_hull_meV_per_atom": 27, "magnetic_order": "ferromagnetic"}, "notes_on_the_results": {"notes": ["The conductivity would be 11% higher without four-phonon scattering, and unchanged in the relaxation-time approximation.", "Our own correction for the longest sound waves, which phono3py's mesh samples poorly, gives 9% of the conductivity.", "Tunnelling isn't calculated again for the mean values without four-phonon scattering, with one isotope of each element and in grains, but is held at 0.67 W/(m K).", "By the fitted force constants, the lowest optical mode at Γ is 119 cm⁻¹, moving the atoms mostly along c, with 71% of its kinetic energy on V and 24% on Sn; and the lowest mode of the waves that double the cell, at the zone-boundary point q = (1, 0, 0), is 81 cm⁻¹, moving the atoms mostly along a, with 62% of its kinetic energy on Sn and 29% on V.", "A separate calculation of its harmonic spectrum, by frozen waves, found no imaginary mode at its own wavevectors."]}, "run_times": {"this_property": ["Drawing of randomly displaced supercells: 2 s on 4 vCPUs (AMD EPYC).", "r²SCAN+U single point, 108 runs (spin-polarised): from 7 s (24 atoms, 24 k-points) to 27 s (30 atoms, 3×3×3 k-mesh) on 16 vCPUs, summing to 26 min.", "r²SCAN+U single point, 52 runs (spin-polarised): from 13 s (18 atoms, 3×3×3 k-mesh) to 93 s (30 atoms, 48 k-points) on 4 vCPUs, summing to 26 min.", "PBEsol+U single point, 5 runs (6 atoms, spin-polarised): from 4 s (128 k-points) to 8 s (72 k-points, light settings) on 4 vCPUs, summing to 30 s.", "PBEsol+U search for the lowest filling of the orbitals, 2 runs (6 atoms, 54 k-points, spin-polarised, light settings): 4 to 5 s each on 4 vCPUs (Intel Xeon).", "PBEsol+U relaxation (6 atoms, 128 k-points, spin-polarised, 6 steps): 6 s on 4 vCPUs (AMD EPYC 9R45).", "PBEsol+U single point with band energies, 3 runs (6 atoms, 576 k-points, spin-polarised): from 6 s (bands at 10 k-points) to 15 s (bands at 157 k-points) on 4 vCPUs, summing to 34 s.", "PBEsol+U DFPT permittivity and Born charges with their ground state (6 atoms, 320 k-points, 640-point k-mesh for the field's response in a reduced basis, 1,400-point k-mesh for the sum of the electric susceptibility, spin-polarised): 5.3 min on 4 vCPUs (Intel Xeon Platinum 8259CL).", "phono3py and FourPhonon, phonon Boltzmann transport with three-phonon scattering and randomly sampled four-phonon processes, after a fit of force constants to given forces (6 atoms, 2,142 three-phonon q-points): 4.8 min on 16 vCPUs (AMD EPYC).", "Together these used 10 vCPU-hours."]}}